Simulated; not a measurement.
{"formula": "HgV2Te4", "space_group": "C2/m", "property": "plasma frequency and Fermi velocity", "method": {"name": "r²SCAN+rVV10", "program": "The DFT code and BoltzTraP2 26.3.1", "known_error": "In our tests on 28 metals, its plasma frequencies missed the measured ones by 13% in the median and were mostly too high, most of all in the magnets Fe and FeSn, at 1.7 and 2.6 times the measured."}, "notes": ["BoltzTraP2 interpolated the bands from 420 irreducible k-points. The sums over the Fermi surface are at 300 K, without spin–orbit coupling. The plasma frequency is Drude's, unscreened. All electrons are taken to have one mean free path λ, which isn't calculated. Correlations that make electrons heavier are left out.", "These are the figures of the magnetic order that is given, and can change much with that order.", "The remaining notes are on the crystal's structure and ground state.", "r²SCAN+rVV10 can give a metal moments that are too large, or that the real one lacks, and can choose the wrong order."], "structure": {"cell": {"a": 14.97, "b": 3.824, "c": 6.604, "beta": 88.37}, "sites": [["Hg", "2a", 0, 0, 0], ["V", "4i", 0.2559, 0, 0.2922], ["Te", "4i", 0.1296, 0, 0.5846], ["Te", "4i", 0.3452, 0, 0.9204]], "relaxed_in": "r²SCAN+rVV10", "starting_structure": "a calculated one from the Alexandria database"}, "values": {"plasma_frequency_eV": 2.17, "rms_fermi_velocity_1e5_m_per_s": 3.55, "resistivity_times_mean_free_path_1e-16_ohm_m2": 39.9, "lowest_plasma_frequency_eV": 1.19, "highest_plasma_frequency_eV": 3.14, "resistivity_times_mean_free_path_along_best_axis_1e-16_ohm_m2": 18.6, "resistivity_times_mean_free_path_along_worst_axis_1e-16_ohm_m2": 112}, "ground_state": {"method": "r²SCAN+rVV10", "program": "dft", "energy_above_hull_meV_per_atom": 91, "magnetic_order": "antiferromagnetic"}, "notes_on_the_results": {"notes": ["The plasma frequency is 3.14 eV along b, 1.68 at 5° from c and 1.19 at 5° from the normal to the bc plane, with a root mean square of 2.17. On their own k-mesh, these sums have 0.39 states per eV and atom at the Fermi level.", "The resistivity times λ is 18.6 × 10⁻¹⁶ Ω m² along b, 80.3 at 14° from c and 112 at 14° from the normal to the bc plane, with a harmonic mean of 39.9."]}, "run_times": {"this_property": ["r²SCAN+rVV10 single point with band energies, 5 runs (14 atoms, 240 k-points, spin-polarised): from 47 s (bands at 420 k-points) to 2.8 min (bands at 320 k-points) on 16 vCPUs, summing to 7.0 min.", "BoltzTraP2, band interpolation and Boltzmann transport, 3 runs (14 atoms, 14 bands): from 3 s (59 irreducible k-points) to 4 s (420 irreducible k-points) on 4 vCPUs (Intel Xeon), summing to 11 s.", "Together these used 1.9 vCPU-hours."]}}